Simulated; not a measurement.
{"formula": "Sr3Co(CN)3", "space_group": "P6_3/m", "property": "spin–orbit splittings at the band edges", "method": {"name": "r²SCAN with spin–orbit coupling", "program": "dft", "known_error": "In our tests on 11 semiconductors with no atom heavier than tellurium, r²SCAN's split-off energies were typically 5% under the measured ones (in Carrier and Wei, arXiv:cond-mat/0403409), while its gaps are usually too narrow, and its spin splittings have had only one test against measurement (Sakano et al., arXiv:1205.3005)."}, "notes": ["The bands, and so the gap, were made self-consistent with spin–orbit coupling, with no atom moved.", "The crystal has an inversion, which with time reversal keeps every level twofold, so no band's spins are split.", "The remaining notes are on the crystal's structure and ground state.", "The gap in r²SCAN is typically 20 to 30% too narrow, by our tests."], "values": {"r²SCAN_gap_without_the_coupling_eV": 1.24, "r²SCAN_gap_with_the_coupling_eV": 1.24, "valence_top_at": "H", "conduction_bottom_at": "Γ", "valence_spin_splitting_meV": 0, "valence_spin_splitting_coefficient_α_eV_Å": 0, "conduction_spin_splitting_meV": 0, "conduction_spin_splitting_coefficient_α_eV_Å": 0}, "structure": {"cell": {"a": 8.68, "c": 5.389}, "sites": [["Sr", "6h", 0.372, 0.0656, 0.25], ["Co", "2c", "1/3", "2/3", 0.25], ["C", "6h", 0.1492, 0.6957, 0.25], ["N", "6h", 0.0236, 0.7248, 0.25]], "relaxed_in": "r²SCAN", "starting_structure": "a calculated one from the Materials Project"}, "ground_state": {"method": "r²SCAN", "program": "dft", "energy_above_hull_meV_per_atom": 0, "magnetic_order": "none"}, "notes_on_the_results": {"notes": ["Without the coupling, neither edge is a threefold level that lies clear of the other bands, so no split-off energy is given."]}, "run_times": {"this_property": ["r²SCAN+SOC single point with band energies (20 atoms, 45 k-points, with a search for the band edges): 6.6 min on 16 vCPUs (AMD EPYC)."]}}